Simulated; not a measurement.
{"material": "Au(111) on ZrO₂(100) (polar orthorhombic hafnia structure)", "family": "metal films on oxides and halides", "design": {"metal": "Au(111)", "substrate": "o-ZrO2(100)"}, "interface": "Au(111) on ZrO₂(100) (polar orthorhombic hafnia structure)", "metal_structure": "fcc", "model": "A clean film on a clean face, at 0 K. It is strained to a common cell with at least six of its atoms to a layer, and never to a smaller one or a multiple of that, even where the two lattices match, so it usually meets the face at many different sites. The work of adhesion is the work to part them, or twice the metal's surface energy if that is less. The contact angle follows from it by the Young–Dupré equation.", "method": "r²SCAN+rVV10 with PAW at 450 eV, in the DFT code. The learned potential PET-MAD searched for the face's reconstruction and the film's placing, and DFT relaxed the lowest that it found, with the ceramic's lower half held and the film's outer layers rigid. There is no dipole correction. Each material's crystal and surface energy, and an insulator's band edges, were calculated once beforehand, and aren't among this design's timed runs.", "check_against_measurements": {"summary": "The work of adhesion was compared with published wetting, mostly read at second hand (Harding 1970, Ogino 1973, Li 1992, Gladkikh 2015, and others). Nearly all is of liquid drops, whose works were divided by 0.78, the median ratio of the liquids' measured tensions to the calculated surface energies. On 46 pairs, changes were 0.73 J/m² off, against 0.84 for predicting none, but changes of substrate alone were no better than predicting none, and Fe, Co and Ni on silica came out about 1 J/m² too low. So the least change is supported only for a change of metal. A single contact angle, fitted to all pairs, does better, at 0.60. Pairs that reacted in the laboratory were left out, though some are allowed here, such as Ti on MgO. The angle was not scored, and the height and the barrier are unchecked. Three pairs that were found later, on Y₂O₃ and BaTiO₃, were missed by 0.4 to 0.6 J/m², and leave those figures nearly as they are. Only 16 of the listed crystals were compared, so the rest are unchecked, as are films of Sb, Bi and compounds.", "properties": {"work of adhesion": {"bar": "missed, with an error in a change of 0.73 J/m² where at most 0.45 was allowed, and 73% of signs right where 80% were needed", "least_change_taken_as_resolved": "0.8 J/m²"}}, "failed": {"a work of adhesion's change between two substrates": "an error in a change of 0.68 J/m², against a bar of 0.45 and 0.60 for predicting no change"}}, "known_limit": "The work to part is the strained film's, while the metal's surface energy is the unstrained one. The contact angle, the cap on the work of adhesion and any interface energy therefore mix the two, and may be biased where the strain changes the film's area by over 5%, as it does in this cell. The size of that bias wasn't calculated.", "work_of_adhesion_J_per_m2": 0.64, "work_to_part_J_per_m2": 0.64, "work_to_part_before_sides_relax_J_per_m2": 0.69, "work_to_part_by_PET_MAD_J_per_m2": 0.29, "given_back_as_sides_relax_J_per_m2": {"film": 0.01, "ceramic": 0.05}, "contact_angle_degrees": 119, "metal_surface_energy_J_per_m2": 1.22, "ceramic_surface_energy_mean_of_both_faces_J_per_m2": 1.82, "first_layer_above_highest_ceramic_atom_angstrom": 2.3, "first_layer_to_nearest_ceramic_atom": {"Au–O": {"least_angstrom": 2.38, "mean_angstrom": 2.82, "film_atoms": 10, "film_atoms_near_the_least": 5, "near_means_within_angstrom": 0.35}, "Au–Zr": {"least_angstrom": 3.28, "mean_angstrom": 3.6, "film_atoms": 10, "film_atoms_near_the_least": 6, "near_means_within_angstrom": 0.35}}, "in_the_top_angstrom_of_a_cell_of_the_bare_face": "2 O and 1 Zr", "area_angstrom2": 77.2, "film_principal_strains": [0.0474, 0.0125], "angle_as_laid_between_film_shortest_in_plane_bond_and_face_shortest_repeat_degrees": 0.0, "k_mesh": [5, 2, 1], "electron_barrier_with_HSE06_edges_eV": 1.77, "ceramic_HSE06_gap_on_its_mesh_eV": 5.52, "barrier_range_over_the_middle_atoms_eV": 0.24, "barrier_definition": "The bulk's HSE06 conduction edge, lined up on the electrostatic potential at the slab's middle atoms, less the slab's r²SCAN+rVV10 Fermi level. The range is the span of those atoms' line-ups. That span is between single sites of a thin, relaxed slab, and isn't the mean's error. In 173 test designs the innermost atoms alone moved the mean by at most about 0.25 eV.", "bulk_HSE06_and_r2SCAN_edges_seconds_on_16_CPUs": 137, "crystals": ["ZrO₂ is indexed in Pca21, with a = 5.271 Å, b = 5.061 Å, c = 5.084 Å, as DFT relaxed it. It started from the Materials Project's entry mp-556605, which PET-MAD relaxed first."], "structure_relaxed_by_PET_MAD": {"cell_angstrom": [[0.0, 5.084, 0.0], [-15.184, 0.0, 0.0], [0.0, 0.0, 30.385]], "elements": ["O", "O", "O", "O", "O", "O", "Zr", "Zr", "Zr", "Zr", "Zr", "Zr", "O", "O", "O", "O", "O", "O", "O", "O", "O", "O", "O", "O", "Zr", "Zr", "Zr", "Zr", "Zr", "Zr", "O", "O", "O", "O", "O", "O", "O", "O", "O", "O", "O", "O", "Zr", "Zr", "Zr", "Zr", "Zr", "Zr", "O", "O", "O", "O", "O", "O", "O", "O", "O", "O", "O", "O", "Zr", "Zr", "Zr", "Zr", "Zr", "Zr", "O", "O", "O", "O", "O", "O", "Au", "Au", "Au", "Au", "Au", "Au", "Au", "Au", "Au", "Au", "Au", "Au", "Au", "Au", "Au", "Au", "Au", "Au", "Au", "Au", "Au", "Au", "Au", "Au", "Au", "Au", "Au", "Au", "Au", "Au", "Au", "Au", "Au", "Au", "Au", "Au", "Au", "Au", "Au", "Au"], "positions_angstrom": [[-5.031, 1.287, 5.5], [-15.154, 1.287, 5.5], [-10.093, 1.287, 5.5], [-7.622, 4.002, 5.714], [-2.561, 4.002, 5.714], [-12.684, 4.002, 5.714], [-8.908, 2.564, 6.45], [-3.847, 2.564, 6.45], [-13.97, 2.564, 6.45], [-6.284, 0.098, 6.616], [-1.223, 0.098, 6.616], [-11.346, 0.098, 6.616], [-7.37, 1.661, 7.29], [-2.308, 1.661, 7.29], [-12.431, 1.661, 7.29], [-10.01, 3.856, 7.591], [-4.948, 3.856, 7.591], [-15.071, 3.856, 7.591], [-10.007, 1.322, 8.09], [-4.946, 1.322, 8.09], [-15.068, 1.322, 8.09], [-7.329, 4.3, 8.458], [-2.267, 4.3, 8.458], [-12.39, 4.3, 8.458], [-6.279, 2.582, 9.055], [-1.218, 2.582, 9.055], [-11.341, 2.582, 9.055], [-8.959, 0.035, 9.337], [-3.898, 0.035, 9.337], [-14.02, 0.035, 9.337], [-7.946, 1.831, 9.902], [-2.884, 1.831, 9.902], [-13.007, 1.831, 9.902], [-5.254, 3.814, 10.425], [-0.193, 3.814, 10.425], [-10.316, 3.814, 10.425], [-5.254, 1.271, 10.615], [-0.193, 1.271, 10.615], [-10.316, 1.271, 10.615], [-7.934, 4.34, 11.134], [-2.868, 4.33, 11.132], [-12.988, 4.329, 11.127], [-8.951, 2.565, 11.676], [-3.891, 2.565, 11.677], [-14.009, 2.565, 11.675], [-6.267, 0.021, 11.963], [-1.204, 0.013, 11.964], [-11.323, 0.009, 11.965], [-7.325, 1.746, 12.582], [-2.284, 1.714, 12.605], [-12.4, 1.711, 12.596], [-10.02, 3.816, 12.974], [-4.96, 3.83, 12.965], [-15.088, 3.814, 12.962], [-10.007, 1.26, 13.464], [-4.957, 1.273, 13.456], [-15.078, 1.259, 13.474], [-7.381, 4.21, 13.779], [-2.31, 4.191, 13.771], [-12.454, 4.173, 13.757], [-6.322, 2.595, 14.37], [-1.249, 2.584, 14.387], [-11.379, 2.577, 14.372], [-8.93, -0.012, 14.632], [-3.86, -0.008, 14.598], [-13.989, -0.031, 14.614], [-7.67, 1.464, 15.308], [-2.618, 1.446, 15.348], [-12.68, 1.404, 15.347], [-5.021, 3.735, 15.542], [-15.152, 3.71, 15.536], [-10.16, 3.753, 15.554], [-1.592, 8.855, 17.927], [-0.075, 6.319, 17.9], [-4.626, 8.838, 17.889], [-3.089, 6.287, 17.866], [-7.652, 8.879, 17.919], [-6.154, 6.324, 17.918], [-10.704, 8.822, 17.888], [-9.162, 6.284, 17.883], [-13.751, 8.872, 17.912], [-12.252, 6.294, 17.867], [-1.599, 5.501, 20.222], [-0.075, 8.029, 20.235], [-4.613, 5.486, 20.182], [-3.129, 8.03, 20.19], [-7.677, 5.494, 20.235], [-6.142, 8.036, 20.223], [-10.717, 5.492, 20.174], [-9.194, 8.028, 20.214], [-13.735, 5.494, 20.217], [-12.208, 8.033, 20.176], [-1.596, 7.207, 22.517], [-0.078, 4.665, 22.517], [-4.633, 7.207, 22.517], [-3.115, 4.665, 22.517], [-7.67, 7.207, 22.517], [-6.152, 4.665, 22.517], [-10.707, 7.207, 22.517], [-9.188, 4.665, 22.517], [-13.744, 7.207, 22.517], [-12.225, 4.665, 22.517], [-1.596, 8.902, 24.885], [-0.078, 6.36, 24.885], [-4.633, 8.902, 24.885], [-3.115, 6.36, 24.885], [-7.67, 8.902, 24.885], [-6.152, 6.36, 24.885], [-10.707, 8.902, 24.885], [-9.188, 6.36, 24.885], [-13.744, 8.902, 24.885], [-12.225, 6.36, 24.885]]}, "structure_relaxed_by_DFT": {"cell_angstrom": [[0.0, 5.084, 0.0], [-15.184, 0.0, 0.0], [0.0, 0.0, 30.385]], "elements": ["O", "O", "O", "O", "O", "O", "Zr", "Zr", "Zr", "Zr", "Zr", "Zr", "O", "O", "O", "O", "O", "O", "O", "O", "O", "O", "O", "O", "Zr", "Zr", "Zr", "Zr", "Zr", "Zr", "O", "O", "O", "O", "O", "O", "O", "O", "O", "O", "O", "O", "Zr", "Zr", "Zr", "Zr", "Zr", "Zr", "O", "O", "O", "O", "O", "O", "O", "O", "O", "O", "O", "O", "Zr", "Zr", "Zr", "Zr", "Zr", "Zr", "O", "O", "O", "O", "O", "O", "Au", "Au", "Au", "Au", "Au", "Au", "Au", "Au", "Au", "Au", "Au", "Au", "Au", "Au", "Au", "Au", "Au", "Au", "Au", "Au", "Au", "Au", "Au", "Au", "Au", "Au", "Au", "Au", "Au", "Au", "Au", "Au", "Au", "Au", "Au", "Au", "Au", "Au", "Au", "Au"], "positions_angstrom": [[-5.031, 1.287, 5.5], [-15.154, 1.287, 5.5], [-10.093, 1.287, 5.5], [-7.622, 4.002, 5.714], [-2.561, 4.002, 5.714], [-12.684, 4.002, 5.714], [-8.908, 2.564, 6.45], [-3.847, 2.564, 6.45], [-13.97, 2.564, 6.45], [-6.284, 0.098, 6.616], [-1.223, 0.098, 6.616], [-11.346, 0.098, 6.616], [-7.37, 1.661, 7.29], [-2.308, 1.661, 7.29], [-12.431, 1.661, 7.29], [-10.01, 3.856, 7.591], [-4.948, 3.856, 7.591], [-15.071, 3.856, 7.591], [-10.007, 1.322, 8.09], [-4.946, 1.322, 8.09], [-15.068, 1.322, 8.09], [-7.329, 4.3, 8.458], [-2.267, 4.3, 8.458], [-12.39, 4.3, 8.458], [-6.279, 2.582, 9.055], [-1.218, 2.582, 9.055], [-11.341, 2.582, 9.055], [-8.959, 0.035, 9.337], [-3.898, 0.035, 9.337], [-14.02, 0.035, 9.337], [-7.946, 1.831, 9.902], [-2.884, 1.831, 9.902], [-13.007, 1.831, 9.902], [-5.254, 3.814, 10.425], [-0.193, 3.814, 10.425], [-10.316, 3.814, 10.425], [-5.254, 1.271, 10.615], [-0.193, 1.271, 10.615], [-10.316, 1.271, 10.615], [-7.942, 4.357, 11.124], [-2.869, 4.339, 11.115], [-12.99, 4.339, 11.113], [-8.963, 2.57, 11.699], [-3.902, 2.573, 11.699], [-14.016, 2.57, 11.698], [-6.289, 0.046, 11.982], [-1.213, 0.02, 11.981], [-11.332, 0.013, 11.988], [-7.295, 1.808, 12.547], [-2.264, 1.748, 12.572], [-12.373, 1.748, 12.562], [-10.024, 3.818, 12.962], [-4.956, 3.868, 12.946], [-15.087, 3.827, 12.949], [-9.99, 1.253, 13.472], [-4.945, 1.304, 13.441], [-15.064, 1.263, 13.466], [-7.382, 4.266, 13.786], [-2.307, 4.216, 13.758], [-12.465, 4.199, 13.747], [-6.3, 2.646, 14.378], [-1.233, 2.605, 14.391], [-11.363, 2.602, 14.37], [-8.916, 0.018, 14.712], [-3.849, 0.022, 14.605], [-13.983, -0.008, 14.658], [-7.657, 1.535, 15.27], [-2.62, 1.492, 15.302], [-12.674, 1.438, 15.31], [-5.001, 3.758, 15.511], [-15.147, 3.703, 15.517], [-10.171, 3.752, 15.531], [-1.626, 8.844, 17.867], [-0.068, 6.296, 17.796], [-4.63, 8.827, 17.864], [-3.117, 6.259, 17.815], [-7.668, 8.903, 17.816], [-6.157, 6.319, 17.837], [-10.72, 8.8, 17.861], [-9.207, 6.242, 17.776], [-13.723, 8.884, 17.838], [-12.244, 6.28, 17.824], [-1.583, 5.504, 20.134], [-0.073, 8.022, 20.125], [-4.628, 5.497, 20.115], [-3.121, 8.028, 20.124], [-7.681, 5.493, 20.142], [-6.17, 8.036, 20.127], [-10.705, 5.496, 20.113], [-9.174, 8.013, 20.118], [-13.749, 5.496, 20.135], [-12.216, 8.034, 20.111], [-1.594, 7.219, 22.401], [-0.075, 4.676, 22.401], [-4.63, 7.219, 22.401], [-3.112, 4.676, 22.401], [-7.667, 7.219, 22.401], [-6.149, 4.676, 22.401], [-10.704, 7.219, 22.401], [-9.186, 4.676, 22.401], [-13.741, 7.219, 22.401], [-12.222, 4.676, 22.401], [-1.594, 8.914, 24.768], [-0.075, 6.371, 24.768], [-4.63, 8.914, 24.768], [-3.112, 6.371, 24.768], [-7.667, 8.914, 24.768], [-6.149, 6.371, 24.768], [-10.704, 8.914, 24.768], [-9.186, 6.371, 24.768], [-13.741, 8.914, 24.768], [-12.222, 6.371, 24.768]]}, "run_times": ["search of a film's placings with PET-MAD (112 atoms): 67 s on 16 vCPUs (AMD EPYC).", "r²SCAN+rVV10 relaxation of a slab, 5 runs (40 to 112 atoms): 63 to 368 s each on 16 vCPUs (AMD EPYC).", "r²SCAN+rVV10 levels of a slab (112 atoms): 87 s on 16 vCPUs (AMD EPYC)."]}